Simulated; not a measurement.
{"formula": "Hf2SbSe6", "space_group": "C2/m", "property": "Mössbauer parameters", "of": {"nucleus": "121Sb"}, "method": {"name": "r²SCAN+rVV10", "program": "dft", "known_error": "In our tests its isomer shifts missed 16 measured ones by 0.5 mm/s on average, and its quadrupole couplings missed 83 measured ones of various elements, three of them Sb's, by 10% in the median."}, "notes": ["The parameters are for atoms at rest. Velocities are for the γ ray of 37.13 keV. The coupling is eQVzz, for the ground level's tabulated quadrupole moment Q of −543 mb (Stone, IAEA, INDC(NDS)-0833, 2021).", "The isomer shift is against InSb, from the density at the nucleus by a straight line that is fitted to the measured shifts of 16 sites. In our tests that line put InSb itself at +0.47 mm/s, and not at zero. How well it ranks similar crystals hasn't been tested.", "Spin–orbit coupling is left out, which can move the gradients at and beside Hf and Sb. In our tests it moved some heavy elements' by next to nothing, and Bi's in Bi₂Se₃ by over half."], "structure": {"cell": {"a": 17.075, "b": 3.746, "c": 7.623, "beta": 103.47}, "sites": [["Hf", "4i", 0.3295, 0, 0.6609], ["Sb", "2a", 0, 0, 0], ["Se", "4i", 0.1668, 0, 0.0894], ["Se", "4i", 0.1698, 0, 0.5902], ["Se", "4i", 0.4926, 0, 0.7327]], "relaxed_in": "r²SCAN+rVV10", "starting_structure": "a calculated one from the Alexandria database"}, "values": {"sites": {"Sb": {"isomer_shift_mm_per_s": -3.46, "quadrupole_coupling_mm_per_s": -2.43, "Vzz_1e21_V_per_m2": 5.55, "asymmetry": 0.15, "Vzz_axis": "at 65° to its shortest bond (to Se)"}}}, "ground_state": {"method": "r²SCAN+rVV10", "program": "dft", "energy_above_hull_meV_per_atom": 42, "magnetic_order": "none"}, "notes_on_the_results": {"notes": ["By Löwdin's projections, Sb's valence shell holds 1.73 s and 2.49 p electrons, of which the p orbital along the axis of Vzz holds 0.81 electrons, and the two across it 0.84 each on average. These counts move charge from anions to cations, so they compare only between sites with like neighbours, and to about 0.03 electron. In our tests an imbalance of under 0.2 electron followed the gradient poorly. In a few test crystals an s electron was worth about −19 mm/s of shift, and a p electron +1."]}, "run_times": {"this_property": ["r²SCAN+rVV10 single point with electric field gradients, 2 runs (9 atoms): 31 s (972 k-points) and 52 s (1,728 k-points) on 16 vCPUs (AMD EPYC).", "r²SCAN+rVV10 single point (9 atoms, 450 k-points): 29 s on 16 vCPUs (AMD EPYC).", "Together these used 30 vCPU-minutes."]}}